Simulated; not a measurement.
{"formula": "Ca(OH)I·4H2O", "space_group": "P-1", "property": "electric field gradients and quadrupole couplings", "method": {"name": "r²SCAN+rVV10", "program": "dft", "known_error": "In our tests on 74 crystals, 83 quadrupole couplings of various elements lay typically 10% from the measured ones, and within 25% four times in five, though small ones can be far off."}, "notes": ["The gradients are for atoms at rest. Vzz is the tensor's principal value of largest size. A coupling is the size of eQVzz/h, for the isotope's tabulated quadrupole moment Q (Stone, IAEA, INDC(NDS)-0833, 2021). A site's number counts its element's sites in the structure's order.", "Spin–orbit coupling is left out, which can move the gradients at and beside I. In our tests it moved some heavy elements' by next to nothing, and Bi's in Bi₂Se₃ by over half.", "Our tests had no ²H. Where water or a CH₃, NH₃ or NH₄ group turns, a measured coupling is an average, and can be far smaller.", "The remaining notes are on the crystal's structure and ground state.", "The gap in r²SCAN+rVV10 is typically 20 to 30% too narrow, by our tests.", "With spin–orbit coupling a gap in r²SCAN+rVV10 is usually too narrow, so it needn't be nearer the real one than the gap without."], "caution": "Some of these results are doubtful; see the notes after them.", "structure": {"cell": {"a": 5.633, "b": 7.471, "c": 8.179, "alpha": 89.8, "beta": 86.31, "gamma": 72.42}, "sites": [["Ca", "2i", 0.1721, 0.2131, 0.4881], ["O", "2i", 0.1205, 0.9308, 0.6425], ["O", "2i", 0.1612, 0.5134, 0.6396], ["O", "2i", 0.1986, 0.6843, 0.322], ["O", "2i", 0.4612, 0.338, 0.3402], ["O", "2i", 0.4564, 0.9199, 0.3508], ["H", "2i", 0.0613, 0.9486, 0.7577], ["H", "2i", 0.1077, 0.5087, 0.7548], ["H", "2i", 0.1453, 0.6983, 0.2098], ["H", "2i", 0.2869, 0.8296, 0.645], ["H", "2i", 0.3029, 0.547, 0.3315], ["H", "2i", 0.311, 0.5582, 0.6444], ["H", "2i", 0.3636, 0.8263, 0.3396], ["H", "2i", 0.4486, 0.312, 0.2252], ["H", "2i", 0.4803, 0.0683, 0.7615], ["I", "2i", 0.1664, 0.2166, 0.0086]], "relaxed_in": "r²SCAN+rVV10", "starting_structure": "a guess, made by putting other elements into another crystal's structure, and relaxing or resizing it with learned potentials"}, "values": {"sites": {"Ca": {"Vzz_1e21_V_per_m2": 2.64, "asymmetry": 0.88, "isotope": "43Ca", "quadrupole_coupling_size_MHz": 2.61, "highest_NQR_line_MHz": 0.512}, "O1": {"Vzz_1e21_V_per_m2": -12.0, "asymmetry": 0.94, "isotope": "17O", "quadrupole_coupling_size_MHz": 7.4, "highest_NQR_line_MHz": 1.98}, "O2": {"Vzz_1e21_V_per_m2": -12.7, "asymmetry": 0.83, "isotope": "17O", "quadrupole_coupling_size_MHz": 7.83, "highest_NQR_line_MHz": 2.13}, "O3": {"Vzz_1e21_V_per_m2": -11.4, "asymmetry": 0.96, "isotope": "17O", "quadrupole_coupling_size_MHz": 7.06, "highest_NQR_line_MHz": 1.88}, "O4": {"Vzz_1e21_V_per_m2": 11.4, "asymmetry": 0.21, "isotope": "17O", "quadrupole_coupling_size_MHz": 7.05, "highest_NQR_line_MHz": 2.1}, "O5": {"Vzz_1e21_V_per_m2": -11.9, "asymmetry": 0.9, "isotope": "17O", "quadrupole_coupling_size_MHz": 7.36, "highest_NQR_line_MHz": 1.98}, "H1": {"Vzz_1e21_V_per_m2": 3.85, "asymmetry": 0.1, "isotope": "2H", "quadrupole_coupling_size_MHz": 0.266, "highest_NQR_line_MHz": 0.206}, "H2": {"Vzz_1e21_V_per_m2": 3.87, "asymmetry": 0.11, "isotope": "2H", "quadrupole_coupling_size_MHz": 0.268, "highest_NQR_line_MHz": 0.208}, "H3": {"Vzz_1e21_V_per_m2": 3.63, "asymmetry": 0.09, "isotope": "2H", "quadrupole_coupling_size_MHz": 0.251, "highest_NQR_line_MHz": 0.194}, "H4": {"Vzz_1e21_V_per_m2": 2.29, "asymmetry": 0.15, "isotope": "2H", "quadrupole_coupling_size_MHz": 0.158, "highest_NQR_line_MHz": 0.124}, "H5": {"Vzz_1e21_V_per_m2": 2.03, "asymmetry": 0.17, "isotope": "2H", "quadrupole_coupling_size_MHz": 0.14, "highest_NQR_line_MHz": 0.111}, "H6": {"Vzz_1e21_V_per_m2": 2.7, "asymmetry": 0.13, "isotope": "2H", "quadrupole_coupling_size_MHz": 0.186, "highest_NQR_line_MHz": 0.146}, "H7": {"Vzz_1e21_V_per_m2": 2.71, "asymmetry": 0.14, "isotope": "2H", "quadrupole_coupling_size_MHz": 0.187, "highest_NQR_line_MHz": 0.147}, "H8": {"Vzz_1e21_V_per_m2": 4.07, "asymmetry": 0.03, "isotope": "2H", "quadrupole_coupling_size_MHz": 0.281, "highest_NQR_line_MHz": 0.213}, "H9": {"Vzz_1e21_V_per_m2": 3.73, "asymmetry": 0.1, "isotope": "2H", "quadrupole_coupling_size_MHz": 0.258, "highest_NQR_line_MHz": 0.2}, "I": {"Vzz_1e21_V_per_m2": -8.02, "asymmetry": 0.9, "Vzz_axis": "at 75° to the line to its nearest atom, an H", "isotope": "127I", "quadrupole_coupling_size_MHz": 133, "highest_NQR_line_MHz": 35.9}}}, "ground_state": {"method": "r²SCAN+rVV10", "program": "dft", "energy_above_hull_meV_per_atom": 0, "magnetic_order": "none"}, "notes_on_the_results": {"notes": ["By Löwdin's projections, I's p orbital along the axis of Vzz holds 1.91 electrons, and the two across it 1.85 each on average. These counts move charge from anions to cations, so they compare only between sites with like neighbours, and to about 0.03 electron. In our tests an imbalance of under 0.2 electron followed the gradient poorly.", "Where the asymmetry is near 1, Vzz's sign and axis say little."]}, "run_times": {"this_property": ["r²SCAN+rVV10 single point with electric field gradients (32 atoms, 140 k-points): 24 s on 16 vCPUs (Intel Xeon).", "r²SCAN+rVV10 single point (32 atoms, 140 k-points): 32 s on 16 vCPUs (Intel Xeon).", "Together these used 15 vCPU-minutes."]}}